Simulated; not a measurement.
{"formula": "CuTaF6", "space_group": "C2/m", "property": "electric field gradients and quadrupole couplings", "method": {"name": "r²SCAN+rVV10", "program": "dft", "known_error": "In our tests on 74 crystals, 83 quadrupole couplings of various elements lay typically 10% from the measured ones, and within 25% four times in five, though small ones can be far off."}, "notes": ["The gradients are for atoms at rest. Vzz is the tensor's principal value of largest size. A coupling is the size of eQVzz/h, for the isotope's tabulated quadrupole moment Q (Stone, IAEA, INDC(NDS)-0833, 2021). A site's number counts its element's sites in the structure's order.", "Spin–orbit coupling is left out, which can move the gradients at and beside Ta. In our tests it moved some heavy elements' by next to nothing, and Bi's in Bi₂Se₃ by over half.", "The remaining notes are on the crystal's structure and ground state.", "r²SCAN+rVV10 puts Cu's and Ag's filled d levels too high, so such a compound's gap is typically 1 to 2 eV too narrow, and can close.", "With spin–orbit coupling a gap in r²SCAN+rVV10 is usually too narrow, so it needn't be nearer the real one than the gap without."], "caution": "The crystal's structure or ground state is in some doubt; see the notes after the results.", "values": {"sites": {"Cu": {"Vzz_1e21_V_per_m2": -4.33, "asymmetry": 0.52, "Vzz_axis": "towards a neighbouring F", "isotope": "63Cu", "quadrupole_coupling_size_MHz": 23.0, "highest_NQR_line_MHz": 12.0}, "Ta": {"Vzz_1e21_V_per_m2": 19.6, "asymmetry": 0.65, "isotope": "181Ta", "quadrupole_coupling_size_MHz": 1503, "highest_NQR_line_MHz": 308}, "F1": {"Vzz_1e21_V_per_m2": 10.1, "asymmetry": 0.13}, "F2": {"Vzz_1e21_V_per_m2": 2.94, "asymmetry": 0.43}}}, "structure": {"cell": {"a": 5.385, "b": 8.102, "c": 4.938, "beta": 94.22}, "sites": [["Cu", "2a", 0, 0, 0], ["Ta", "2d", 0, 0.5, 0.5], ["F", "4i", 0.2083, 0, 0.7049], ["F", "8j", 0.1509, 0.338, 0.7366]], "relaxed_in": "r²SCAN+rVV10", "starting_structure": "a calculated one from the Alexandria database"}, "ground_state": {"method": "r²SCAN+rVV10", "program": "dft", "energy_above_hull_meV_per_atom": 91, "magnetic_order": "none"}, "notes_on_the_results": {"notes": ["By Löwdin's projections, Cu's d orbitals hold 9.81 electrons, and dxy + dx²−y² − (dxz + dyz)/2 − dz² is +0.15, with z along the axis of Vzz. These counts move charge from anions to cations, so they compare only between sites with like neighbours, and to about 0.03 electron. A positive imbalance makes Vzz more positive, but uneven p orbitals, which aren't counted, often outweigh it.", "The remaining notes are on the crystal's structure and ground state.", "Another structure of this formula, one built by analogy with a form of AgTaF₆, in space group P4_2/mcm, lies 11 meV per atom below the crystal."]}, "run_times": {"this_property": ["r²SCAN+rVV10 single point with electric field gradients (8 atoms, 360 k-points): 20 s on 4 vCPUs (AMD EPYC).", "r²SCAN+rVV10 single point (8 atoms, 360 k-points): 21 s on 4 vCPUs (AMD EPYC).", "Together these used 2.7 vCPU-minutes."]}}